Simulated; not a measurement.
{"formula": "Y2NiCu3Ga4", "space_group": "P-4m2", "property": "plasma frequency and Fermi velocity", "method": {"name": "r²SCAN", "program": "The DFT code and BoltzTraP2 26.3.1", "known_error": "In our tests on 28 metals, its plasma frequencies missed the measured ones by 13% in the median and were mostly too high, most of all in the magnets Fe and FeSn, at 1.7 and 2.6 times the measured."}, "notes": ["BoltzTraP2 interpolated the bands from 1989 irreducible k-points. The sums over the Fermi surface are at 300 K, without spin–orbit coupling. The plasma frequency is Drude's, unscreened. All electrons are taken to have one mean free path λ, which isn't calculated. Correlations that make electrons heavier are left out."], "structure": {"cell": {"a": 4.075, "c": 9.992}, "sites": [["Y", "2g", 0, 0.5, 0.2448], ["Ni", "1a", 0, 0, 0], ["Cu", "1b", 0.5, 0.5, 0], ["Cu", "2g", 0, 0.5, 0.6369], ["Ga", "1c", 0.5, 0.5, 0.5], ["Ga", "1d", 0, 0, 0.5], ["Ga", "2g", 0, 0.5, 0.8752]], "relaxed_in": "r²SCAN", "starting_structure": "a calculated one from the Alexandria database"}, "values": {"plasma_frequency_eV": 5.21, "rms_fermi_velocity_1e5_m_per_s": 5.9, "resistivity_times_mean_free_path_1e-16_ohm_m2": 11.0, "lowest_plasma_frequency_eV": 4.11, "highest_plasma_frequency_eV": 5.67, "resistivity_times_mean_free_path_along_best_axis_1e-16_ohm_m2": 9.21, "resistivity_times_mean_free_path_along_worst_axis_1e-16_ohm_m2": 18.3}, "ground_state": {"method": "r²SCAN", "program": "dft", "energy_above_hull_meV_per_atom": 25, "magnetic_order": "none"}, "notes_on_the_results": {"notes": ["The plasma frequency is 5.67 eV in the ab plane and 4.11 along c, with a root mean square of 5.21. On their own k-mesh, these sums have 0.49 states per eV and atom at the Fermi level.", "The resistivity times λ is 9.21 × 10⁻¹⁶ Ω m² in the ab plane and 18.3 along c, with a harmonic mean of 11.0."]}, "run_times": {"this_property": ["r²SCAN single point with band energies (10 atoms, 256 k-points, bands at 56 k-points): 31 s on 4 vCPUs (AMD EPYC).", "r²SCAN single point with band energies, 9 runs (10 atoms, 256 k-points): from 13 s (bands at 135 k-points) to 36 s (bands at 994 k-points) on 16 vCPUs (AMD EPYC), summing to 4.1 min.", "BoltzTraP2, band interpolation and Boltzmann transport, 5 runs (10 atoms, 7 bands): from 6 s (56 irreducible k-points) to 27 s (1,989 irreducible k-points) on 4 vCPUs (Intel Xeon), summing to 55 s.", "Together these used 72 vCPU-minutes."]}}